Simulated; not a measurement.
{"formula": "Cu2TiSe3", "space_group": "P2_1/m", "property": "refractive index and optical absorption", "method": {"name": "r²SCAN+rVV10 by independent particles, moved to HSE06's gap, without excitons, local fields, phonons or spin–orbit coupling", "program": "dft", "known_error": "In our tests on 54 crystals with direct gaps over 1.2 eV, it missed the refractive index measured below the gap by 3% on average, while Abbe numbers were about a quarter too high, and absorption near the edge was often only half the measured."}, "notes": ["The onsets share the error of HSE06's gap. In our tests on nine compounds of Cu with an early transition metal, HSE06 was usually too wide, by 0.3 eV on average, and in two such oxides of Ag it was within 0.25.", "Coordinates of k are in the reciprocal axes of the conventional cell.", "The remaining notes are on the crystal's structure and ground state.", "r²SCAN+rVV10 puts Cu's and Ag's filled d levels too high, so such a compound's gap is typically 0.6 to 1.1 eV too narrow, and can close."], "caution": "Some of these results are doubtful; see the notes after them.", "structure": {"cell": {"a": 6.97, "b": 3.629, "c": 9.771, "beta": 101.32}, "sites": [["Cu", "2e", 0.059, 0.25, 0.4263], ["Cu", "2e", 0.5939, 0.25, 0.0813], ["Ti", "2e", 0.2386, 0.25, 0.7089], ["Se", "2e", 0.5727, 0.25, 0.827], ["Se", "2e", 0.7169, 0.25, 0.4812], ["Se", "2e", 0.9388, 0.25, 0.1765]], "relaxed_in": "r²SCAN+rVV10", "starting_structure": "a calculated one from the Alexandria database"}, "values": {"refractive_index_at_long_wavelengths": 3.41, "electronic_permittivity": 11.7, "refractive_index_at_589_nm": 3.86, "refractive_index_at_589_nm_by_polarisation": {"at 34° from c": 3.23, "along b": 3.48, "at 45° from a": 4.73}, "birefringence_at_long_wavelengths": 0.996, "birefringence_at_589_nm": 1.503, "abbe_number": null, "onset_of_direct_absorption_at_1_per_μm_eV": 0.94, "onset_above_band_gap_eV": 0.05, "onset_of_direct_absorption_at_10_per_μm_eV": 1.41, "direct_absorption_at_589_nm_per_μm": 16, "efficiency_of_an_ideal_solar_cell_0.5_μm_thick_by_direct_absorption_percent": 28.5}, "ground_state": {"method": "r²SCAN+rVV10", "program": "dft", "energy_above_hull_meV_per_atom": 32, "magnetic_order": "none"}, "notes_on_the_results": {"notes": ["Every transition is moved up by 0.64 eV, which makes the least direct gap 0.94 eV, as in HSE06. The band gap in HSE06 is 0.90 eV, and without phonons nothing is absorbed between the two.", "The transition across r²SCAN+rVV10's least direct gap, at a point near k = (0.21, 0, −0.38), is weak: its Kane energy 2|p|²/m is 0.03 eV, as a mean over polarisations. The first transition at that point whose mean Kane energy is 1 eV or more lies 2.79 eV higher.", "Some polarisation reaches 1 per μm at 0.94 eV, and at 1.48 eV all of them do, a spread of 0.54 eV. The first polarisation lies along b and the last at 30° from a, 90° apart.", "Up to 8 eV, the mean ε₂, smoothed by 0.1 eV, has peaks of 5.8 at 1.5 eV, 13 at 3.3 eV and 6.8 at 6.3 eV.", "Light of 589 nm lies above the direct gap, so the index there is the real part of a complex one, which we haven't tested and which can change fast with the wavelength. The mean index rises by 0.1068 from 656 to 486 nm, for an Abbe number of 26.9, which doesn't count, since the crystal absorbs at or near those wavelengths.", "Sunlight (AM1.5G) offers 52.1 mA/cm² above the band gap of 0.90 eV, of which a film 500 nm thick on a mirror, with no reflection at its front, absorbs 50.9. With only the radiative loss of a perfect absorber with that gap, a film's efficiency would be 28.5%. That is as uncertain as the absorption near the edge.", "The shift exceeds the gap that it corrects, so the strength of the absorption near the edge is uncertain. Local fields would lower the index and the absorption most for light polarised perpendicular to its layers. In our tests on four layered semiconductors, that index less the one within the layers was 0.2 to 0.6 too high, so a large birefringence may be half the real one, and a small one many times too small or of the wrong sign.", "The remaining notes are on the crystal's structure and ground state.", "The crystal lies 32 meV per atom above another structure of this formula, one built by analogy with a form of Cu₂TiTe₃, in space group C2/m."]}, "run_times": {"this_property": ["HSE06 single point with band energies, 2 runs (12 atoms, 70 k-points): 36 s (bands at 9 k-points) and 43 s (bands at 6 k-points) on 16 vCPUs (AMD EPYC).", "HSE06 single point (12 atoms, 70 k-points): 33 s on 16 vCPUs (AMD EPYC).", "r²SCAN+rVV10 single point with independent-particle optics (12 atoms, 140 k-points, 70-point k-mesh for the optics, 155 bands, k·p interpolation between the k-points): 28 s on 16 vCPUs (AMD EPYC).", "r²SCAN+rVV10 single point with independent-particle optics (12 atoms, 140 k-points, 1 k-point for the optics, 26 empty bands): 19 s on 16 vCPUs (AMD EPYC).", "Together these used 42 vCPU-minutes."]}}